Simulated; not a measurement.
{"formula": "K2LiNpSe4", "space_group": "P2/m", "property": "Mössbauer parameters", "of": {"nucleus": "237Np"}, "method": {"name": "r²SCAN+rVV10", "program": "dft", "known_error": "In our tests its isomer shifts missed 6 measured ones by 6 mm/s on average, of a range of 92."}, "notes": ["The parameters are for atoms at rest. They are calculated with harder PAW data than usual. Velocities are for the γ ray of 59.54 keV. The coupling is eQVzz, for the ground level's tabulated quadrupole moment Q of +3886 mb (Stone, IAEA, INDC(NDS)-0833, 2021).", "The isomer shift is against NpAl₂, from the density at the nucleus by a straight line that is fitted to the measured shifts of 6 sites. So few sites, of which only one is in a metal, make the known error itself unsure. The one of Np(VI) was missed by 16 mm/s when it was left out of the fit. We haven't compared this nucleus's calculated couplings with measured ones.", "Spin–orbit coupling is left out, which can move the gradients at and beside Np. In our tests it moved some heavy elements' by next to nothing, and Bi's in Bi₂Se₃ by over half.", "The gradients are those of the magnetic state, whose order, uneven filling of the orbitals or slight distortion can give a site a gradient or an asymmetry that the structure's symmetry forbids.", "The remaining notes are on the crystal's structure and ground state.", "A partly filled 5f shell has several states in r²SCAN, and a calculation can end in one that is up to 0.1 eV per atom above the lowest, with another gap and another ranking of the magnetic orders.", "The ground state's moments on neptunium are the spins alone, without the orbital moments that spin–orbit coupling brings. The real moments on neptunium, and their order, may be quite different, or they may vanish.", "r²SCAN puts the filled 5f levels of neptunium too high and the empty ones too low, so the real gap may be much wider than r²SCAN's.", "r²SCAN+rVV10 can choose the wrong magnetic order, or give one to a crystal that really has none."], "caution": "The crystal's structure or ground state is in some doubt; see the notes after the results.", "structure": {"cell": {"a": 6.942, "b": 4.223, "c": 7.845, "beta": 107.53}, "sites": [["K", "1a", 0, 0, 0], ["K", "1e", 0.5, 0.5, 0], ["Li", "1f", 0, 0.5, 0.5], ["Np", "1g", 0.5, 0, 0.5], ["Se", "2m", 0.2509, 0, 0.6986], ["Se", "2n", 0.2684, 0.5, 0.2969]], "relaxed_in": "r²SCAN+rVV10", "starting_structure": "a calculated one from the Alexandria database"}, "values": {"sites": {"Np": {"isomer_shift_mm_per_s": -12, "quadrupole_coupling_mm_per_s": null}}}, "ground_state": {"method": "r²SCAN+rVV10", "program": "dft", "energy_above_hull_meV_per_atom": 89, "magnetic_order": "antiferromagnetic"}, "notes_on_the_results": {"notes": ["At Np the calculation gives a quadrupole coupling eQVzz of +18.95 mm/s, from Vzz = +9.68 at 57° to its shortest bond (to Se) and η = 0.81, with Vzz in 10²¹ V/m².", "No quadrupole coupling is given as a value, since the f shell may be partly filled, and this calculation can't be relied on for which of its orbitals are filled.", "No hyperfine field is given, since at Np it usually comes mostly from the 5f electrons' orbital moment, which needs spin–orbit coupling.", "The remaining notes are on the crystal's structure and ground state.", "The ground state's band edges weren't searched for again with spin–orbit coupling, so its gap with that may be too wide."]}, "run_times": {"this_property": ["r²SCAN+rVV10 single point with electric field gradients (32 atoms, 60 k-points, spin-polarised, 800 eV cutoff): 6.9 min on 32 vCPUs (Intel Xeon)."]}}